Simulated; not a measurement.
{"step": "CH3C(CH2)CH3* → CH3C(CH2)CH2* + H*", "face": "tetragonal WSi₂(112)", "about": "Part of a network of reactions for the thermal atomic layer deposition of WSi2 on itself. The slab was cut from the crystal at rev-vdW-DF2's lattice (a = 3.226, c = 7.858 Å), and is 8.4 Å thick, with its lowest 57% of atoms held and Si outermost. In rev-vdW-DF2 it had the lowest surface energy of 19 endings of 9 low-index faces that aren't polar, each in its smallest cell, at chemical potentials midway between those of the film's equilibria with its two neighbouring solids. In rev-vdW-DF2's tests of this slab with Cl, CO and an adatom, a finer k-mesh than the energies' moved an energy of adsorption by up to 0.005 eV (0.3%), a wider cell (where the site was the same) by 0.04 eV (2.4%), and more held layers by 0.09 eV (5.5%), where the percentages are of those energies' mean size. Its outer atoms shift off their symmetric places, in patterns that lie within 0.02 eV a cell of one another. The film is taken to be this form of the crystal, though it may grow in another, or be amorphous.", "method": "Plane-wave PAW DFT in our DFT code. rev-vdW-DF2 made the structures and vibrations, from starts that learned potentials proposed, and r²SCAN+rVV10, optB88-vdW and RPBE are single points on those structures. optB88-vdW is close kin to rev-vdW-DF2, so their agreement shows little, and RPBE has no dispersion, so it binds large fragments too weakly. A star marks what is adsorbed. Each fragment is alone in its cell on a clean face, where a film that grows is crowded and rough. Energies are electronic, with no zero-point energy unless they say so. The slab is W24Si60, with its lowest 48 atoms held, in a cell of 1.24 nm² by 25 Å, with a dipole correction. Its k-mesh is 2×2 shifted for structures and 3×3 for energies, which are extrapolated from a Gaussian smearing of 0.2 eV. Each energy had a search for lower electronic states. rev-vdW-DF2's also tested for a magnet, and the other methods have spin only where it found one. Wavenumbers are with the slab held still, so by the reduced mass the stretch of a bond to one of its atoms is too low, by up to about half where that atom is much the lighter. Reactants and products are each at their lowest found, and apart, from runs that aren't among those timed here. Free molecules and solids were relaxed in rev-vdW-DF2 too, in cells and meshes of their own, and each method has one cutoff for them and the slab. Atoms count as bonded within 1.22 times the sum of their covalent radii plus 0.1 Å, and hollows of different stacking aren't told apart.", "search": "The learned potential PET-MAD began 18 scans and 40 guesses with the bonds half made, and refined the lowest, which it also tried at 24 other places. Another learned potential climbed from 32 copies of the lowest tops. DFT tried 4 of the lowest paths, and a lower one may exist. Moves between sites and conformers are taken to be faster than the step. One calculator jumped between all these structures, which is the likely cause of any warning on its trajectory's energy.", "known_errors": ["Against 15 barriers of small molecules on Ru, Rh, Ir and NiAl, derived from measurements (three are those of functionals that match molecular beams, one of them RPBE), the mean absolute error was 0.41 eV (46% of the mean size) in rev-vdW-DF2, 0.50 (55%) in r²SCAN+rVV10, 0.35 (39%) in optB88-vdW and 0.16 (18%) in RPBE. On average rev-vdW-DF2 put the 7 from the gas 0.56 eV (77%) too low, the 5 splittings on the surface 0.29 eV (31%) too low and the 3 recombinations 0.28 eV (22%) too high. In rev-vdW-DF2, 29 differences between them of over 0.2 eV (0.87 on average) were 58% off, and 86% had the right sign. So rev-vdW-DF2 missed our pass mark (0.2 eV and 25%, with differences under 50% off and 85% right in sign). RPBE met it. Trends between faces are barely tested. No measured case had a halogen, a precursor or a large ligand, or was on Mo or a silicide.", "A random 162 steps were searched again on PET-MAD alone, about three times as hard and from another seed. In rev-vdW-DF2 its top was over 0.1 eV lower (about 14% of a typical barrier) in 24, and that much higher in 11. Only 10 of the lower ones were converged saddles that lead to the products, and those were at most 0.5 eV lower.", "As a test of the program alone, VASP made r²SCAN+rVV10 single points on the same structures for 1099 steps of smaller fragments without spin. Its barriers differed from our DFT code's by a mean 0.004 eV (0.6% of their mean size), and by at most 0.03."], "outcome": "The top is a saddle that was converged on DFT's forces, with a negative curvature along its mode. DFT relaxations from its two sides gave the structures before and after it. Those could stop at 0.05 eV/Å, so either may be a shelf and no true minimum.", "top_above_the_reactants_eV": {"rev-vdW-DF2": 0.66, "r²SCAN+rVV10": 0.74, "optB88-vdW": 0.66, "RPBE": 0.49, "range": "0.25 eV, 39% of their mean size (0.08 eV without RPBE)"}, "top_above_the_free_molecule_eV": {"rev-vdW-DF2": -0.59, "r²SCAN+rVV10": -0.69, "optB88-vdW": -0.6, "RPBE": 0.2, "range": "0.89 eV, 171% of their mean size (0.10 eV without RPBE)", "signs": "differ, but only by RPBE's"}, "reaction_energy_eV": {"rev-vdW-DF2": -0.36, "r²SCAN+rVV10": -0.39, "optB88-vdW": -0.36, "RPBE": -0.33, "range": "0.06 eV, 17% of their mean size (0.03 eV without RPBE)", "signs": "agree"}, "rates": {"about": "By transition-state theory, at kT/h over the highest in free energy of the top and the two sides, with no tunnelling, diffusion or count of equivalent paths. Where two fragments meet, a constant is per site, and is to be multiplied by both coverages. The adsorbate's atoms vibrate harmonically on a rigid slab, with imaginary modes and those under 50 cm⁻¹ raised to that, which understates the entropy of what is loosely bound.", "°C": [200, 300, 400], "forward": {"rev-vdW-DF2_zero_point_change_to_the_top_eV": -0.17, "rev-vdW-DF2_prefactor_over_the_top_at_300_°C_per_s": "2.8e+13", "log10_rate_constant_per_s": {"rev-vdW-DF2": [8.1, 9.1, 9.8], "r²SCAN+rVV10": [7.4, 8.5, 9.3], "optB88-vdW": [8.2, 9.2, 9.9], "RPBE": [10.0, 10.7, 11.2], "range": [2.6, 2.2, 1.9], "range_without_RPBE": [0.8, 0.7, 0.6]}}, "backward": {"rev-vdW-DF2_zero_point_change_to_the_top_eV": -0.06, "rev-vdW-DF2_prefactor_over_the_top_at_300_°C_per_s": "7.3e+13", "log10_rate_constant_per_s": {"rev-vdW-DF2": [3.5, 5.4, 6.7], "r²SCAN+rVV10": [2.5, 4.5, 6.0], "optB88-vdW": [3.6, 5.5, 6.8], "RPBE": [5.8, 7.3, 8.3], "range": [3.3, 2.8, 2.3], "range_without_RPBE": [1.1, 1.0, 0.8]}}, "from_the_gas": {"about": "Of an ideal gas that is trapped at every collision, and then either leaves or takes this step, on 15 sites a nm².", "collisions_per_site_and_s_at_10_Pa": [11000.0, 9800.0, 9000.0], "log10_chance_per_collision": {"rev-vdW-DF2": [0.0, 0.0, -0.1], "r²SCAN+rVV10": [0.0, 0.0, 0.0], "optB88-vdW": [0.0, 0.0, 0.0], "RPBE": [-5.5, -5.2, -5.0], "range": [5.5, 5.2, 5.0], "range_without_RPBE": [0.0, 0.0, 0.1]}}}, "in_rev-vdW-DF2": {"apart": {"CH3C(CH2)CH3*": "C to 1 Si (×2)", "CH3C(CH2)CH2*": "C to 1 Si (×3)", "H*": "H to 1 Si"}, "along_the_path": {"before": {"eV_against_the_top_on_the_structures_mesh": -0.19, "parting_C9–H12_Å": 1.1, "bonded": "C to 1 Si"}, "top": {"eV_against_the_top_on_the_structures_mesh": 0.0, "parting_C9–H12_Å": 1.38, "bonded": "C to 1 Si; H to 1 Si"}, "after": {"eV_against_the_top_on_the_structures_mesh": -0.72, "parting_C9–H12_Å": 3.52, "bonded": "C to 1 Si; H to 1 Si"}}, "at_the_top": {"bonds_to_the_slab_Å": {"C1–Si(s)": [1.98], "H12–Si(s)": [1.77]}, "own_bonds_Å": {"C1–C4": 1.47, "C4–C5": 1.5, "C4–C9": 1.41, "C9–H12": 1.38}, "bader_charge_e": -0.58, "bader_charges_e": {"C1": -0.55, "C4": -0.02, "C5": 0.01, "C9": -0.06}, "work_function_eV": {"clean": 4.63, "with_it": 4.07}, "largest_move_of_a_slab_atom_Å": 0.17, "wavenumbers_cm-1": "861i 65 85 116 137 157 252 377 389 421 530 569 725 796 873 959 978 982 1051 1077 1161 1263 1287 1350 1370 1397 1417 1433 1504 2896 2936 2937 2985 3004 3011 3066", "structure_Å": "C1 0.00 0.00 2.08; H2 0.78 0.74 2.31; H3 -0.96 0.34 2.49; C4 0.34 -1.36 2.53; C5 -0.79 -2.30 2.83; H6 -1.58 -2.25 2.06; H7 -1.27 -2.01 3.78; H8 -0.45 -3.34 2.91; C9 1.67 -1.77 2.72; H10 2.44 -0.99 2.80; H11 1.82 -2.62 3.40; H12 2.22 -2.42 1.64; Si(s) -0.20 0.12 0.11; Si(s) 2.86 -2.95 0.08"}}, "notes": ["No barrier was sought between the gas and its adsorbed state."], "run_times": ["a search for a fragment's poses with the learned potential PET-MAD (96 atoms): 698 s on 16 vCPUs (Intel Xeon).", "a search for a step's saddles with the learned potential PET-MAD (96 atoms): 1,093 s on 16 vCPUs (AMD EPYC).", "rev-vdW-DF2 search for a saddle and its ends in our DFT code, with the learned potential PET-MAD choosing the steps, 2 runs (96 atoms): 1,268 to 1,498 s each on 16 vCPUs (Intel Xeon).", "rev-vdW-DF2 relaxation of a slab in our DFT code (84 atoms): 26 s on 16 vCPUs (AMD EPYC).", "rev-vdW-DF2 single point on a slab in our DFT code, with a search for lower electronic states, 3 runs (84 to 96 atoms): 16 to 197 s each on 16 vCPUs (AMD EPYC).", "r²SCAN+rVV10 single point on a slab in our DFT code, with a search for lower electronic states, 2 runs (84 to 96 atoms): 82 to 433 s each on 16 vCPUs (AMD EPYC, Intel Xeon).", "optB88-vdW single point on a slab in our DFT code, with a search for lower electronic states, 2 runs (84 to 96 atoms): 29 to 81 s each on 16 vCPUs (AMD EPYC).", "RPBE single point on a slab in our DFT code, with a search for lower electronic states, 2 runs (84 to 96 atoms): 19 to 29 s each on 16 vCPUs (AMD EPYC).", "searches for saddles and their ends with a learned potential, and not DFT (96 atoms): 8 s on one shared H100.", "rev-vdW-DF2 force constants of an adsorbate by finite differences in our DFT code, 2 runs (96 atoms): 504 to 1,655 s each on 16 vCPUs (AMD EPYC, Intel Xeon)."]}